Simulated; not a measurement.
{"formula": "Ca2CoRh2", "space_group": "Immm", "property": "plasma frequency and Fermi velocity", "method": {"name": "r²SCAN", "program": "The DFT code and BoltzTraP2 26.3.1", "known_error": "In our tests on 28 metals, its plasma frequencies missed the measured ones by 13% in the median and were mostly too high, most of all in the magnets Fe and FeSn, at 1.7 and 2.6 times the measured."}, "notes": ["BoltzTraP2 interpolated the bands from 1188 irreducible k-points. The sums over the Fermi surface are at 300 K, without spin–orbit coupling. The plasma frequency is Drude's, unscreened. All electrons are taken to have one mean free path λ, which isn't calculated. Correlations that make electrons heavier are left out.", "These are the figures of the magnetic order that is given, and can change much with that order.", "The remaining notes are on the crystal's structure and ground state.", "r²SCAN puts the magnetic metals Cr, Fe and Co too low in energy beside many of their compounds, so one that has been made can seem unstable, most of all where that element is among its competing phases.", "r²SCAN can give a metal moments that are too large, or that the real one lacks, and can choose the wrong order."], "values": {"plasma_frequency_eV": 3.7, "rms_fermi_velocity_1e5_m_per_s": 4.82, "resistivity_times_mean_free_path_1e-16_ohm_m2": 18.7, "lowest_plasma_frequency_eV": 1.42, "highest_plasma_frequency_eV": 4.86, "resistivity_times_mean_free_path_along_best_axis_1e-16_ohm_m2": 11.3, "resistivity_times_mean_free_path_along_worst_axis_1e-16_ohm_m2": 109}, "structure": {"cell": {"a": 4.01, "b": 5.496, "c": 8.952}, "sites": [["Ca", "4i", 0, 0, 0.2967], ["Co", "2b", 0, 0.5, 0.5], ["Rh", "4g", 0, 0.261, 0]], "relaxed_in": "r²SCAN", "starting_structure": "a calculated one from the Alexandria database"}, "ground_state": {"method": "r²SCAN", "program": "dft", "energy_above_hull_meV_per_atom": 42, "magnetic_order": "antiferromagnetic"}, "notes_on_the_results": {"notes": ["The plasma frequency is 4.86 eV along b, 3.92 along a and 1.42 along c, with a root mean square of 3.70. On their own k-mesh, these sums have 0.44 states per eV and atom at the Fermi level.", "The resistivity times λ is 11.3 × 10⁻¹⁶ Ω m² along b, 16.0 along a and 109 along c, with a harmonic mean of 18.7."]}, "run_times": {"this_property": ["r²SCAN single point with band energies, 8 runs (10 atoms, 512 k-points, spin-polarised): from 17 s (bands at 75 k-points) to 84 s (bands at 320 k-points) on 16 vCPUs, summing to 5.3 min.", "BoltzTraP2, band interpolation and Boltzmann transport, 4 runs (10 atoms, 16 bands): from 5 s (75 irreducible k-points) to 12 s (1,188 irreducible k-points) on 4 vCPUs (Intel Xeon), summing to 30 s.", "Together these used 88 vCPU-minutes."]}}